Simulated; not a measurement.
{"property": "core-level binding energies and their shifts (XPS)", "surface": "Ru(0001), with a quarter layer of O in hcp hollows (2×2)", "species": "HBr (hydrogen bromide), adsorbed whole. Its Br is bonded to 1 Ru of the surface. It donates 1 hydrogen bond.", "series": ["Core levels after adsorption of the hydrides of Ge, As, Se and Br on Ru(0001), with a quarter layer of O in hcp hollows (2×2), changing the element", "Core levels after adsorption of the hydrogen halides on Ru(0001), with a quarter layer of O in hcp hollows (2×2), changing the halogen", "Core levels after adsorption of HBr on metals with adsorbed O, changing the metal, with its usual cover of O", "Core levels after adsorption of HBr on the metals, nitrides and oxides that meet in selective deposition, changing the surface", "Core levels after adsorption of HBr on Ru(0001), changing how the surface is ended"], "slab": "The slab was cut from the bulk crystal, with 4 atomic layers. The lowest 2 are held at the bulk's places. Here its cell has 64 Ru, 4 O, Br and H in all, on 1.01 nm², which makes 0.99 of the added species per nm².", "definition": "A binding energy is the energy that takes one electron out of that atom's core shell, with the other electrons relaxed and the nuclei held, as in the main line of an X-ray photoelectron spectrum (XPS). It counts from the Fermi level. For a shift from a gas, the clean face's work function is added. A shift is this line less the other, so that a positive one is a higher binding energy. Its initial-state part is the change in the depth of the shell's Kohn–Sham level without a hole, and its final-state part is the rest, which is negative where the hole is better screened. Satellites, multiplets and vibrations are left out.", "method": "Plane-wave PAW DFT in VASP 6.6.1, in r²SCAN, RPBE and PBEsol, all on that one structure, with a cutoff of 450 eV, real-space projectors, Gaussian smearing of 0.15 eV, a shifted 3×3 mesh, and the Coulomb kernel cut off across the vacuum. The PAW files are Ru, O, Br_GW and H. Each energy is the difference of two self-consistent total energies, with and without the hole (ΔSCF). The hole is spherical and has no spin, and the rest of the core is frozen. The runs have no spin. The electron goes to the Fermi level. Our own classical correction, for a charge and its mirror image with the calculated dipole, takes out the repulsion of the hole's periodic images. Charges are Bader's, from critic2, and count the hole's own. They're only a rough guide to a shift, since a hole makes its atom's basin swell, and the border between two atoms of one element moves easily. So a species' gain of Bader electrons overstates what the hole draws from the slab, most of all where its atom is bonded to the surface. A bond here is a distance within about 0.4 Å of the sum of two covalent radii.", "scale": "The calculation gives only differences, so each functional is made to match one measured line of each element, which no shift depends on: Br 3d5/2 at 77.36 eV in HBr gas (as given by Beach, 1985); Ru 3d5/2 at 280 eV from the Fermi level in ruthenium (as given by the X-Ray Data Booklet).", "known_errors": "Our lab check was on faces of metals, clean and with atoms or small molecules. r²SCAN missed 19 measured shifts of the substrate's own top atoms by 0.07 eV on average, or 20% of their mean size (RPBE by 0.06 eV and PBEsol by 0.06 eV), and by 0.1 at most, and had the right sign in 15 of the 15 of 0.2 eV or more. It missed 34 binding energies by 0.20 eV on average, or 0.05% (RPBE by 0.26 eV and PBEsol by 0.27 eV), and by 0.7 at most. In a change of those from one species or surface to another it missed by 0.29 eV, or 23% of the changes' mean size. That met our own marks. On the molecules by which we chose the PAW files, r²SCAN's shifts differed on average from those of all-electron PySCF, whose whole core relaxes, by 0.08 eV for Br (3%; 4 molecules; 0.01 eV in the final-state part alone) and 0.34 eV for Ru (5%; 3 molecules; 0.07 eV in the final-state part alone). In tests on Al, Cu or Ru, a line moved by 0.02 eV on average and 0.07 at most with the holes twice as far apart, at the same coverage (6 holes, in PBEsol); by 0.01 eV on average and 0.02 at most with a finer k-mesh (6 holes, in PBEsol); by 0.04 eV on average and 0.14 at most with a cutoff of 600 eV and exact projectors (6 holes, in r²SCAN). At the top of a tall species the holes' distance moved one by 0.11 eV. No thicker slab of a metal was tested. No shift of a surface species from a free molecule was checked against measurements, and such a one also has the error of the face's vacuum level. The lines are for this coverage, and include the field of the species in the other cells. In three PBEsol tests outside metals, a quarter of the coverage moved a line by 0.14 to 0.37 eV, or 14 to 27% of the species' change to the vacuum level. A line also depends on its structure: bonds 0.02 Å shorter moved one molecule's Hf 4f by 0.22 eV.", "substrate": {"about": "Its own lines are of a hole in a supercell of 96 atoms of the bulk crystal, at the slab's calculated lattice. The scales' crystals have lattices of their own, so even a pure metal's line can differ a little from the one that sets its scale.", "binding_energy_eV": {"Ru 3d5/2": {"r²SCAN": 279.99, "RPBE": 280.0, "PBEsol": 279.99}}, "clean_face's_work_function_eV": {"r²SCAN": 5.21, "RPBE": 5.02, "PBEsol": 5.3}, "work_function_with_the_species_in_r²SCAN_eV": 4.79}, "lines": [{"line": "Br 3d5/2", "atom": "Br1", "which_is": "Br in HBr, bonded to H, and to Ru of the surface", "atoms_like_it_with_itself": 1, "bond_lengths_ang": {"H": [1.45], "surface Ru": [2.65]}, "hydrogen_bonds": ["donated to O, 1.98 Å from the H"], "height_over_the_clean_face's_outermost_heavy_atom_ang": 1.5, "binding_energy_eV": {"r²SCAN": 70.52, "RPBE": 70.54, "PBEsol": 70.44}, "shifts": [{"from": "free HBr's Br bonded to H", "eV": {"r²SCAN": -1.63, "RPBE": -1.8, "PBEsol": -1.62}, "initial-state_part_in_r²SCAN_eV": 1.58, "final-state_part_in_r²SCAN_eV": -3.21}], "in_r²SCAN": {"bader_charge_without_and_with_the_hole_e": [-0.13, 0.24], "species'_gain_of_bader_electrons_with_the_hole": 0.49, "correction_for_the_hole's_images_already_included_eV": -0.04}}, {"line": "Ru 3d5/2", "atom": "Ru2", "which_is": "surface Ru bonded to 9 Ru, and to Br of the species", "atoms_like_it_with_itself": 1, "bond_lengths_ang": {"Ru": "2.58 to 2.72", "species Br": [2.65]}, "height_over_the_clean_face's_outermost_heavy_atom_ang": -1.2, "binding_energy_eV": {"r²SCAN": 279.6, "RPBE": 279.63, "PBEsol": 279.66}, "shifts": [{"from": "the substrate's own line", "eV": {"r²SCAN": -0.4, "RPBE": -0.37, "PBEsol": -0.34}, "initial-state_part_in_r²SCAN_eV": -0.37, "final-state_part_in_r²SCAN_eV": -0.03}], "in_r²SCAN": {"bader_charge_without_and_with_the_hole_e": [0.04, -0.25], "correction_for_the_hole's_images_already_included_eV": 0.0}}], "agreement_of_the_functionals": {"shifts_whose_sign_they_agree_on": 2, "shifts_whose_sign_they_disagree_on": 0, "their_mean_span": "0.12 eV, or 12% of the shifts' mean size"}, "clean_face's_top_atoms'_binding_energies_in_r²SCAN_eV": ["Ru bonded to O and 9 Ru, 1.1 Å deep: 280.10", "Ru bonded to 9 Ru, 1.2 Å deep: 279.49", "Ru bonded to 12 Ru, 3.2 Å deep: 280.20"], "structure": {"about": "In Å, with z along the outward normal. The atoms with lines are numbered, and the rest of the species and the slab's nearest atoms follow.", "cell_ang": [[10.788, 0.0, 0.0], [-5.394, 9.343, 0.0], [0.0, 0.0, 19.0]], "atoms": ["Br1 0.00 0.00 0.00", "Ru2 0.00 -0.18 -2.64", "H 0.00 1.45 -0.06", "O 0.01 2.89 -1.41", "Ru 0.00 -1.77 -4.67", "Ru -1.37 0.60 -4.68", "Ru 1.38 0.60 -4.68", "Ru -1.43 2.12 -2.60", "Ru 1.44 2.11 -2.60", "Ru -2.71 -0.10 -2.59", "Ru 2.71 -0.10 -2.60", "Ru -1.27 -2.58 -2.59", "Ru 1.28 -2.58 -2.59", "O -2.69 -1.75 -1.46", "O 2.71 -1.75 -1.46"]}, "run_times": ["the ground state of a slab in VASP, in PBEsol and then RPBE and then r²SCAN (70 atoms): 861 s on 16 vCPUs (AMD EPYC).", "a core hole of a slab in VASP, in PBEsol and then RPBE and then r²SCAN, 2 runs (70 atoms): 1,618 to 1,780 s each on 16 vCPUs (AMD EPYC)."]}